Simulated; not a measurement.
{"formula": "Cu3Mo4O12", "space_group": "R-3", "property": "magnetic ordering temperature, exchange couplings and magnons", "method": {"name": "r²SCAN linear response, with a classical Monte Carlo", "program": "The DFT code and UppASD 6.0.2", "known_error": "On insulators it came within a fifth of the measured ordering temperature for 10 of 16 in our first test, but within a quarter for only 3 of 11 in a second, where it gave 0.5 to 5 times the measured one."}, "notes": ["The spins are turned slightly, with all the electrons free to relax, and the energy is mapped on E = −Σ J e·e over pairs of unit vectors, so a positive J favours parallel spins.", "The response is on a k-mesh of 512 points, with 202 empty bands and a smearing of 0.1 eV.", "The response leaves out the U with which the crystal was relaxed.", "The Curie–Weiss temperature is much rougher than an ordering temperature, and can have the wrong sign where couplings compete.", "An element's sites are numbered as they come in the structure.", "The remaining notes are on the crystal's structure and ground state.", "r²SCAN binds monovalent Cu in oxides too weakly against divalent Cu and the metal, by about 0.1 eV for each Cu atom in our test against measurement. So it makes Cu₂O unstable against CuO and Cu, though the real one is stable.", "The gap in r²SCAN+U may be too narrow, but a U on Mo or W can also open a gap in a crystal that is really a metal.", "r²SCAN+U can choose the wrong magnetic order, or give one to a crystal that really has none.", "With a U, an order of the d orbitals can distort a crystal far more than it really does."], "structure": {"cell": {"a": 10.573, "c": 6.485}, "sites": [["Cu", "9d", 0.5, 0, 0.5], ["Mo", "3a", 0, 0, 0], ["Mo", "9e", 0.5, 0, 0], ["O", "18f", 0.014, 0.1579, 0.1672], ["O", "18f", 0.0477, 0.2716, 0.5848]], "relaxed_in": "r²SCAN+U (U = 2.7 eV on Mo)", "starting_structure": "a calculated one from the Materials Project"}, "values": {"curie_temperature_K": null}, "ground_state": {"method": "r²SCAN+U", "program": "dft", "energy_above_hull_meV_per_atom": 4, "magnetic_order": "ferrimagnetic"}, "notes_on_the_results": {"notes": ["Since this calculation closes the gap, none of the figures below is given as a value.", "In this calculation it is a metal, although the ground state has a gap, so what follows are a metal's couplings and may be far from the insulator's. Its spins are Cu 0.42, Mo1 0.34 and Mo2 1.30 μB, with what they induce around them.", "The chief couplings in meV, each with the first atom's number of such neighbours and how their spins lie: Cu–Mo1 −10.9 (2 at 3.24 Å, opposed); Cu–Mo2 −26.7 (2 at 3.24 Å, opposed), −14.2 (4 at 3.24 Å, opposed); Cu–Cu −1.3 (4 at 3.74 Å, parallel); Mo1–Mo2 +11.9 (6 at 3.74 Å, parallel); Mo2–Mo2 +27.2 (4 at 3.74 Å, parallel), +4.8 (4 at 5.29 Å, parallel), −2.7 (4 at 5.29 Å, parallel), −11.0 (4 at 7.48 Å, parallel), −3.0 (2 at 7.48 Å, parallel). They are chosen by strength, number and nearness, and the strongest left out is Cu–Cu +1.6 (4 at 6.48 Å, parallel), +0.5 (4 at 6.48 Å, parallel).", "All of one atom's couplings add up to: Cu +127, Mo1 +127, Mo2 +191 meV. In such a sum each counts as positive where it favours this order. The model fades them out between 7 and 14 Å, and each sum is of the faded ones, though the chief couplings are given whole. In the model, parallel spins lie 111 meV per spin above this order, with the structure held.", "In the model this order is stable against every small turn, so no spiral, canting or other order lies lower.", "In a classical Monte Carlo (UppASD) it orders at 368 K, against 617 K in mean field. Pairs with the small moments of Cu and Mo1 carry 64% of the couplings. Such moments change their size as they turn, which the model leaves out, so the temperatures are rough. The Curie–Weiss temperature is −6.1 K. In a ferrimagnet the Curie–Weiss temperature describes only the susceptibility far above the transition, and says little about the transition itself.", "Magnons, by UppASD's linear spin-wave theory without anisotropy: their band is 795 meV wide, and the stiffness D of ħω = Dq² is 427 meV Å², the geometric mean of three principal values that run from 260 to 1200. That is an exchange stiffness A of 2.4 pJ/m. The higher magnons would be broadened by the electrons' spin flips.", "The remaining notes are on the crystal's structure and ground state.", "The crystal's relaxation began in space group Im-3 with 19 atoms in the primitive cell, and didn't keep that symmetry.", "Against the structure on which the magnetic orders were first compared, the lowest one's relaxation shifts atoms by up to 0.06 Å."]}, "run_times": {"this_property": ["r²SCAN single point (19 atoms, 80 k-points, spin-polarised, light settings): 17 s on 4 vCPUs (AMD EPYC).", "r²SCAN single point with exchange couplings (19 atoms, 8×8×8 k-mesh, spin-polarised): 73 min on 32 vCPUs (AMD EPYC).", "UppASD, classical Heisenberg Monte Carlo temperature scan with the model's ground state and spin waves (7 spins and 1,367 couplings per cell, supercells of some thousands of spins): 23 s on 16 vCPUs (Intel Xeon).", "Together these used 39 vCPU-hours."]}}